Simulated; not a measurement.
{"formula": "KCoCrF6", "space_group": "P-1", "property": "electric field gradients and quadrupole couplings", "method": {"name": "r²SCAN+U (U = 2.3 eV on Co and 1 eV on Cr)", "program": "dft", "known_error": "In our tests on 74 crystals, none a known magnet or with a U, 83 quadrupole couplings lay typically 10% from the measured ones, but small ones can be far off, and in four salts with nearly degenerate d orbitals Fe's Mössbauer splittings were mostly 1.6 to 3 times too large."}, "notes": ["The gradients are for atoms at rest. Vzz is the tensor's principal value of largest size. A coupling is the size of eQVzz/h, for the isotope's tabulated quadrupole moment Q (Stone, IAEA, INDC(NDS)-0833, 2021). A site's number counts its element's sites in the structure's order.", "The gradients are those of the magnetic state, whose order, uneven filling of the orbitals or slight distortion can give a site a gradient or an asymmetry that the structure's symmetry forbids. Where it makes a site's atoms differ, the largest is given. An NQR line leaves out the hyperfine field of that order, which would split it.", "The remaining notes are on the crystal's structure and ground state.", "The crystal's structure is within 0.1 Å of space group C2/m.", "In our tests on five chlorides and bromides, the gap in r²SCAN with a U was up to 1.5 eV too narrow. We have tested no fluoride, whose gap may be several eV too narrow.", "r²SCAN+U can choose the wrong magnetic order, or give one to a crystal that really has none.", "With a U, an order of the d orbitals can distort a crystal far more than it really does."], "caution": "Some of these results are doubtful; see the notes after them.", "structure": {"cell": {"a": 7.246, "b": 7.272, "c": 7.272, "alpha": 60.24, "beta": 60.87, "gamma": 60.93}, "sites": [["K", "2i", 0.3488, 0.3305, 0.3335], ["Co", "1a", 0, 0, 0], ["Co", "1d", 0.5, 0, 0], ["Cr", "1b", 0, 0, 0.5], ["Cr", "1c", 0, 0.5, 0], ["F", "2i", 0.0503, 0.096, 0.6664], ["F", "2i", 0.0539, 0.6654, 0.0942], ["F", "2i", 0.0731, 0.6921, 0.692], ["F", "2i", 0.3082, 0.3304, 0.9456], ["F", "2i", 0.3087, 0.9472, 0.3317], ["F", "2i", 0.3264, 0.9229, 0.9188]], "relaxed_in": "r²SCAN+U (U = 2.3 eV on Co and 1 eV on Cr)", "starting_structure": "a calculated one from the Alexandria database"}, "values": {"sites": {"K": {"Vzz_1e21_V_per_m2": -0.71, "asymmetry": 0.25, "isotope": "39K", "quadrupole_coupling_size_MHz": 1.04, "highest_NQR_line_MHz": 0.525}, "Co1": {"Vzz_1e21_V_per_m2": 9.03, "asymmetry": 0.84, "Vzz_axis": "at 63° to its shortest bond (to F)", "isotope": "59Co", "quadrupole_coupling_size_MHz": 91.7, "highest_NQR_line_MHz": 18.2}, "Co2": {"Vzz_1e21_V_per_m2": 8.7, "asymmetry": 0.82, "Vzz_axis": "at 56° to its shortest bond (to F)", "isotope": "59Co", "quadrupole_coupling_size_MHz": 88.3, "highest_NQR_line_MHz": 17.6}, "Cr1": {"Vzz_1e21_V_per_m2": 3.08, "asymmetry": 0.26, "isotope": "53Cr", "quadrupole_coupling_size_MHz": 11.2, "highest_NQR_line_MHz": 5.65}, "Cr2": {"Vzz_1e21_V_per_m2": 3.04, "asymmetry": 0.24, "isotope": "53Cr", "quadrupole_coupling_size_MHz": 11.0, "highest_NQR_line_MHz": 5.58}, "F1": {"Vzz_1e21_V_per_m2": 8.63, "asymmetry": 0.5}, "F2": {"Vzz_1e21_V_per_m2": 8.42, "asymmetry": 0.54}, "F3": {"Vzz_1e21_V_per_m2": 11.1, "asymmetry": 0.27}, "F4": {"Vzz_1e21_V_per_m2": 9.35, "asymmetry": 0.37}, "F5": {"Vzz_1e21_V_per_m2": 9.0, "asymmetry": 0.35}, "F6": {"Vzz_1e21_V_per_m2": 6.67, "asymmetry": 0.7}}}, "ground_state": {"method": "r²SCAN+U", "program": "dft", "energy_above_hull_meV_per_atom": 24, "magnetic_order": "ferrimagnetic", "kind_of_order_is_decided_in_this_method": false}, "notes_on_the_results": {"notes": ["By Löwdin's projections, Co1's d orbitals hold 7.18 electrons, and dxy + dx²−y² − (dxz + dyz)/2 − dz² is +0.28, with z along the axis of Vzz; Co2's d orbitals hold 7.18 electrons, and dxy + dx²−y² − (dxz + dyz)/2 − dz² is +0.30, with z along the axis of Vzz. These counts move charge from anions to cations, so they compare only between sites with like neighbours, and to about 0.03 electron. A positive imbalance makes Vzz more positive, but uneven p orbitals, which aren't counted, often outweigh it.", "Where the asymmetry is near 1, Vzz's sign and axis say little.", "The remaining notes are on the crystal's structure and ground state.", "The crystal's relaxation moved far from the starting structure.", "The crystal's relaxation began in space group Imma with 18 atoms in the primitive cell, and didn't keep that symmetry.", "The magnetic order is undecided, since the lowest states are too close to rank with confidence. Its opposed Co and Cr moments are equal, as in an antiferromagnet, and it counts as ferrimagnetic only because no symmetry relates their sites.", "In rougher runs, whose k-points may differ, another magnetic order lies only 0.5 meV per Co or Cr atom above the one that is given, and has a gap in r²SCAN+U that is about 0.4 eV narrower.", "The electrons with a U may settle in several states, and this is the lowest that a search found in this cell."]}, "run_times": {"this_property": ["r²SCAN+U single point with electric field gradients (18 atoms, 144 k-points, spin-polarised): 75 s on 16 vCPUs (Intel Xeon).", "r²SCAN+U single point (18 atoms, 144 k-points, spin-polarised): 70 s on 16 vCPUs (AMD EPYC).", "Together these used 39 vCPU-minutes."]}}